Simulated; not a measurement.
{"formula": "La3Zn4Al4", "space_group": "Immm", "property": "relaxed structure and formation energy", "method": {"name": "r²SCAN", "program": "dft", "known_error": "On alloys and other crystals with few anions or none in our tests, it missed measured formation enthalpies by 0.05 eV per atom and volumes by 1.5% on average. Its competing phases and elements may have used any of our builds. Put on one zero, their energies agreed within 0.13 meV per atom in nine of ten, but about one magnetic run in fifty ended in another state."}, "notes": ["A learned potential took the relaxation's first steps, and DFT finished it. No distortion of lower symmetry was looked for, except any that an order of spins or orbitals brings, so the crystal may be unstable against one.", "The hull is built from a list of measured and predicted phases of these elements, in the same method. Most of those were relaxed by a learned potential and then loosely by DFT, which in a few left the potential's cell as it was.", "The states at the Fermi level are averaged over about 0.1 eV.", "A label such as La1 counts that element's sites, in the structure's order.", "The formation energy is relative to double hcp La, hcp Zn and fcc Al.", "Our list of phases has no other structure of this formula, so none was compared."], "caution": "Some of these results are doubtful; see the notes after them.", "values": {"formation_energy_eV_per_atom": -0.458, "energy_above_hull_meV_per_atom": 35, "cohesive_energy_eV_per_atom": 3.37, "band_gap_eV": 0.0, "states_at_fermi_level_per_eV_per_atom": 0.58, "unenhanced_sommerfeld_coefficient_mJ_per_K2_per_mol_of_atoms": 1.37, "density_g_per_cm3": 5.32, "volume_Å3_per_atom": 22.3, "magnetic_order": "ferromagnetic", "kind_of_order_is_decided_in_this_method": false, "net_moment_μB_per_formula_unit": 0.66, "dimensions_of_bonding": 3, "is_polar": false, "nearest_neighbours_Å": {"Zn–Al": 2.55, "La–Zn": 3.24}, "neighbours": {"La1": "8 Zn at 3.30 Å and 4 Al at 3.33 Å", "La2": "6 Zn (4 at 3.24 and 2 at 3.42 Å) and 8 Al (4 at 3.35, 2 at 3.39 and 2 at 3.47 Å)", "Zn1": "2 Al at 2.55 Å, 1 Zn at 2.60 Å and 6 La (4 at 3.30 and 2 at 3.42 Å)", "Zn2": "5 Al (1 at 2.57, 2 at 2.59 and 2 at 2.66 Å) and 4 La at 3.24 Å", "Al1": "4 Zn (2 at 2.59 and 2 at 2.66 Å), 4 Al at 3.03 Å and 4 La (2 at 3.39 and 2 at 3.47 Å) [distorted cuboctahedron]", "Al2": "3 Zn (2 at 2.55 and 1 at 2.57 Å) and 6 La (2 at 3.33 and 4 at 3.35 Å)"}, "lowest_mixture_of_other_formulas": [{"formula": "La6Zn7Al5", "space_group": "Cm", "share_of_atoms": 0.468, "formation_energy_eV_per_atom": -0.471, "structure_is_from": "our own calculations"}, {"formula": "LaZn2Al2", "space_group": "I4/mmm", "share_of_atoms": 0.455, "formation_energy_eV_per_atom": -0.507, "structure_is_from": "the Materials Project"}, {"formula": "LaAl2", "space_group": "Fd-3m", "share_of_atoms": 0.078, "formation_energy_eV_per_atom": -0.541, "structure_is_from": "the Materials Project"}], "energy_above_that_mixture_meV_per_atom": 35}, "structure": {"cell": {"a": 4.183, "b": 4.389, "c": 26.727}, "sites": [["La", "2a", 0, 0, 0], ["La", "4j", 0.5, 0, 0.3501], ["Zn", "4i", 0, 0, 0.4514], ["Zn", "4j", 0.5, 0, 0.1931], ["Al", "4i", 0, 0, 0.2505], ["Al", "4j", 0.5, 0, 0.0969]], "relaxed_in": "r²SCAN", "before_relaxation": {"source": "a calculated one from the Alexandria database", "space_group": "Immm", "cell": {"a": 4.152, "b": 4.44, "c": 26.797}, "sites": [["La", "2a", 0, 0, 0], ["La", "4j", 0.5, 0, 0.3503], ["Zn", "4i", 0, 0, 0.4511], ["Zn", "4j", 0.5, 0, 0.1928], ["Al", "4i", 0, 0, 0.2513], ["Al", "4j", 0.5, 0, 0.0969]]}}, "notes_on_the_results": {"notes": ["The relaxed crystal is itself among the listed phases, one from Alexandria.", "The magnetic order is undecided, since a rougher run with opposed spins, which are slight within the atomic spheres, ended near or below parallel spins and wasn't followed up. DFT often gives a metal weak moments that the real one lacks, so this one's may not be real."]}, "run_times": {"relaxation_and_ground_state": ["The learned potential PET-MAD, first guess at the structure, which DFT may not use (11 atoms): 14 s on 4 vCPUs (AMD EPYC).", "r²SCAN single point, 10 runs: from 7 s (11 atoms, 144 k-points, light settings) to 2.0 min (11 atoms, 400 k-points, spin-polarised) on 4 vCPUs, summing to 7.0 min.", "r²SCAN single point (22 atoms, 100 k-points, spin-polarised, light settings): 13 s on 16 vCPUs (AMD EPYC).", "r²SCAN relaxation, 2 runs (11 atoms): 31 s (400 k-points, 4 steps) and 86 s (144 k-points, spin-polarised, 5 steps) on 4 vCPUs (Intel Xeon 6975P-C).", "r²SCAN single point with band energies (11 atoms, 400 k-points, bands at 174 k-points, spin-polarised): 40 s on 16 vCPUs (AMD EPYC).", "Together these used 51 vCPU-minutes."]}}